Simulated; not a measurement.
{"formula": "Sr2ZnIrO6", "space_group": "I4/m", "property": "effective masses", "method": {"name": "r²SCAN without spin–orbit coupling or phonons, as the bare bands' conductivity masses, averaged over each edge's carriers at 300 K", "program": "The DFT code and BoltzTraP2 26.3.1", "known_error": "We have no test on magnets, whose masses depend strongly on the functional."}, "notes": ["A carrier's mass is the harmonic mean over directions.", "The distance to the next band is the least at one k-point, among the states within 0.1 eV of the edge.", "Spin–orbit coupling on its heavy atoms can change the masses markedly.", "The moments are held in their order, which a real crystal may have lost at 300 K. Another order, even of nearly the same energy, can halve or double a heavy mass.", "The remaining notes are on the crystal's structure and ground state.", "The magnetic orders were compared without spin–orbit coupling, which is strong on Ir, and can change which is lowest.", "r²SCAN can choose the wrong magnetic order, or give one to a crystal that really has none."], "caution": "Some of these results are doubtful; see the notes after them.", "structure": {"cell": {"a": 5.543, "c": 8.038}, "sites": [["Sr", "4d", 0, 0.5, 0.25], ["Zn", "2a", 0, 0, 0], ["Ir", "2b", 0, 0, 0.5], ["O", "4e", 0, 0, 0.2597], ["O", "8h", 0.2147, 0.3015, 0]], "relaxed_in": "r²SCAN", "starting_structure": "a calculated one from the Open Quantum Materials Database"}, "values": {"electron_mass_mₑ": 2.0, "electron_masses_by_direction_mₑ": {"in the ab plane": 1.4, "along c": 23}, "electron_density_of_states_mass_mₑ": 2.6, "effective_density_of_conduction_states_at_300_K_per_cm3": 1.1e+20, "distance_to_the_next_conduction_band_of_its_spin_eV": 0.15, "hole_mass_mₑ": 2.1, "hole_masses_by_direction_mₑ": {"in the ab plane": 1.9, "along c": 2.6}, "hole_density_of_states_mass_mₑ": 1.9, "effective_density_of_valence_states_at_300_K_per_cm3": 6.5e+19, "distance_to_the_next_valence_band_of_its_spin_eV": 0.33}, "ground_state": {"method": "r²SCAN", "program": "dft", "energy_above_hull_meV_per_atom": 0, "magnetic_order": "antiferromagnetic"}, "notes_on_the_results": {"notes": ["The gap of these bands, 0.61 eV, is well under HSE06's, 1.74, so their edges may be other states than the real ones, or have other shapes.", "The magnetic cell is twice as large as the crystal's primitive cell. That folds the bands, so the next band can be the same one, brought from another wavevector.", "The remaining notes are on the crystal's structure and ground state.", "Without a U, the gap in r²SCAN of a compound with moments on an open d shell can be several times too narrow."]}, "run_times": {"this_property": ["r²SCAN single point with band energies, 5 runs (20 atoms, 150 k-points, spin-polarised): from 12 s (bands at 40 k-points) to 29 s (bands at 320 k-points) on 16 vCPUs, summing to 2.0 min.", "BoltzTraP2, band interpolation and Boltzmann transport (20 atoms, 12 bands, 510 irreducible k-points): 9 s on 4 vCPUs (AMD EPYC).", "Together these used 33 vCPU-minutes."]}}